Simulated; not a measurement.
{"title": "On ZnF₂(110) with one added ZnF₂ unit, one Zn atom takes 1 OCH₃ in exchange for the surface's halide", "sort": "ligand exchange", "process": "A model of a step in thermal atomic layer etching. Materials and reagents are varied systematically, so this pair needn't be a known or workable etch.", "surface": "ZnF₂(110) with one added ZnF₂ unit. The reacting atom is the added Zn. It starts with 5 F as neighbours, of which no F is terminal.", "notation": "Each energy is that of its equation's right side less the left, so it's negative where energy is released. What isn't in square brackets is a gas.", "series": [{"series": "On fluorides and fluorinated surfaces, a metal atom takes 1 OCH₃ in exchange for the surface's halide", "what_changes": "the surface", "here": "ZnF₂(110) with one added ZnF₂ unit"}, {"series": "On ZnF₂(110) with one added ZnF₂ unit, one Zn atom takes 1 of an anionic ligand in exchange for the surface's halide", "what_changes": "the ligand", "here": "OCH₃"}, {"series": "On ZnF₂(110) with one added ZnF₂ unit, one Zn atom takes one OCH₃ after another", "what_changes": "their number", "here": 1}], "method": {"slab": "The slab was cut from the crystal, at r²SCAN+rVV10's lattice, as a stoichiometric and nonpolar one whose ending the learned potential PET-MAD chose. Both its sides were relaxed in r²SCAN+rVV10 before its lowest atoms were held. One formula unit was then put on top, in the lowest place that the potential found, as a model of a rough surface. For this record DFT relaxed all but the 40 held atoms of the slab's 147 (Zn₄₉F₉₈), in a periodic cell of 13.24 by 14.13 Å at 62° (1.65 nm²) that is 30 Å high.", "dft": "Plane-wave PAW DFT in our DFT code, with a cutoff of 570 eV (around which the plane waves fade out), the Γ point alone, Gaussian smearing of 0.02 eV and a dipole correction. Each gas is one molecule in a box, at the same cutoff. Structures were converged on r²SCAN+rVV10's own forces, to 0.03 eV/Å unless a doubt says otherwise, by our optimiser, in which a learned potential only chooses the next point. Each energy is then a single point with a search for lower electronic states, magnetic ones included. The values in HSE06-D3(BJ), rev-vdW-DF2, RPBE and ωB97M-V are such single points on r²SCAN+rVV10's structures, and not those methods' own minima or saddles. RPBE has no dispersion term, so can put a state that dispersion binds, as it does a large adsorbed molecule, far too high.", "search": "Each changed surface was searched with the potential PET-MAD-S 1.6, learned from r²SCAN without spin, with D3(BJ) added, in 144 to 480 relaxations from random starts, short hot dynamics, ligands placed anew and hops of anions. Only forms in which every ligand is whole and bonded to the reacting atom, and no other metal atom has moved by over 1.6 Å, were counted. Those counts include a deeper search, from new starts and with more moves of anions, for the surface without its Zn atom and 2 F. The vacancy was also searched without the limit on moves, which gained 0.1 eV at most. Molecules' shapes and spins were searched with the learned potential OrbMol-v2. DFT relaxed the lowest one or few of each, and its own lowest is given. A lower form may exist.", "crystal": "The bulk crystal is ZnF₂ in the space group P4_2/mnm, relaxed in r²SCAN+rVV10, with a 5×5×7 mesh of k-points."}, "known_errors": ["This sort missed our check against the temperatures at which chlorosilanes and TiCl₄ begin to etch fluoride powders, which tests only an order. Over 17 cases, the energy of an atom's whole removal from one flat face in r²SCAN+rVV10 put 28 of 38 like pairs (74%) in the measured order, where the mark was 75% and chance gives 50%. Those cases rest on seven slabs, and no other ligand or sort of surface was tested.", "A search with twice the effort and another seed led DFT to a form of one of the changed surfaces over 0.1 eV lower in 11 of 46 repeated cases (by up to 1.33 eV). Those repeats were made without any deeper search. On halides, slabs with 1.5 to 2.1 times the atoms changed 12 cases' energies by 0.076 eV on average (2.1% of their mean size), and by at most 0.22. VASP, on the same structures and where it found the same total moments, changed 26 cases' energies by 0.035 eV on average (1.3% of their mean size), and by at most 0.18. A finer k-mesh changed 24 cases' energies by 0.007 eV on average (0.2% of their mean size), and by at most 0.08.", "With two or more ligands on the atom, one search alone can miss a far lower form. ", "Molecules and crystals passed our check of the changes between like cases, against measured or tabulated enthalpies, which include the vibrations that these energies lack. r²SCAN+rVV10's mean errors, with their shares of the enthalpies' mean size, were 0.17 eV (5%) for 19 sublimations of halides, 0.10 eV (9%) for 13 gaseous dimers and adducts, 0.31 eV (33%) for 9 gas reactions that each exchange two to four F for Cl (half of it from InF₃ alone) and 0.33 eV (35%) for 4 reactions that form gaseous acetylacetonates. In the first two groups its values mostly lie above the enthalpies. On r²SCAN+rVV10's structures the four shares were 4, 8, 50 and 52% in HSE06-D3(BJ); 11, 10, 39 and 46% in rev-vdW-DF2; 43, 42, 41 and 53% in RPBE; 4, 5, 35 and 24% in ωB97M-V.", "Energies are electronic ones, extrapolated to no smearing, with no zero-point, thermal or entropy terms and no spin–orbit coupling. They hold for this slab and coverage, and the slab's size wasn't varied for this case.", "These are differences between minima. No barrier was calculated, nor any decomposition of the ligands, and each gas is the one written molecule, though some would condense or form larger ones."], "values": [{"quantity": "energy to take up the last ligand from its acid", "definition": "[the starting surface] + CH₃OH → [the surface with 1 OCH₃ on its Zn atom and 1 F fewer] + HF", "eV": {"r²SCAN+rVV10": 0.09, "HSE06-D3(BJ)": 0.08, "rev-vdW-DF2": 0.03, "RPBE": 0.34, "ωB97M-V": 0.08}, "agreement": "The 4 methods with dispersion agree on the sign, and span 0.06 eV. RPBE, without dispersion, has the same sign as r²SCAN+rVV10."}, {"quantity": "energy for the atom to leave with its ligands", "definition": "[the surface with 1 OCH₃ on its Zn atom and 1 F fewer] → [the surface without its Zn atom and 2 F] + ZnF(OCH₃)", "eV": {"r²SCAN+rVV10": 2.84, "HSE06-D3(BJ)": 2.44, "rev-vdW-DF2": 2.08, "RPBE": 0.77, "ωB97M-V": 2.71}, "agreement": "The 4 methods with dispersion agree on the sign, and span 0.76 eV, or 27% of r²SCAN+rVV10's value. RPBE, without dispersion, has the same sign as r²SCAN+rVV10."}, {"quantity": "energy for the atom to leave as its plain halide", "definition": "[the starting surface] → [the surface without its Zn atom and 2 F] + ZnF₂", "eV": {"r²SCAN+rVV10": 2.56, "HSE06-D3(BJ)": 2.16, "rev-vdW-DF2": 1.79, "RPBE": 0.72, "ωB97M-V": 2.41}, "agreement": "The 4 methods with dispersion agree on the sign, and span 0.77 eV, or 30% of r²SCAN+rVV10's value. RPBE, without dispersion, has the same sign as r²SCAN+rVV10."}, {"quantity": "energy of the whole removal from this site", "definition": "[the starting surface] + CH₃OH → [the surface without its Zn atom and 2 F] + ZnF(OCH₃) + HF", "eV": {"r²SCAN+rVV10": 2.92, "HSE06-D3(BJ)": 2.52, "rev-vdW-DF2": 2.11, "RPBE": 1.11, "ωB97M-V": 2.79}, "agreement": "The 4 methods with dispersion agree on the sign, and span 0.81 eV, or 28% of r²SCAN+rVV10's value. RPBE, without dispersion, has the same sign as r²SCAN+rVV10."}, {"quantity": "energy of the whole removal from the bulk crystal", "definition": "[one Zn atom's share of the bulk crystal] + CH₃OH → ZnF(OCH₃) + HF", "eV": {"r²SCAN+rVV10": 3.21, "HSE06-D3(BJ)": 2.94, "rev-vdW-DF2": 2.5, "RPBE": 1.66, "ωB97M-V": 3.11}, "agreement": "The 4 methods with dispersion agree on the sign, and span 0.71 eV, or 22% of r²SCAN+rVV10's value. RPBE, without dispersion, has the same sign as r²SCAN+rVV10."}, {"quantity": "energy to take up the last ligand from another reagent", "definition": "[the starting surface] + Si(CH₃)₃(OCH₃) → [the surface with 1 OCH₃ on its Zn atom and 1 F fewer] + SiF(CH₃)₃", "eV": {"r²SCAN+rVV10": -0.46, "HSE06-D3(BJ)": -0.43, "rev-vdW-DF2": -0.47, "RPBE": -0.27, "ωB97M-V": -0.44}, "agreement": "The 4 methods with dispersion agree on the sign, and span 0.04 eV, or 9% of r²SCAN+rVV10's value. RPBE, without dispersion, has the same sign as r²SCAN+rVV10."}, {"quantity": "energy of the whole removal from this site by that reagent", "definition": "[the starting surface] + Si(CH₃)₃(OCH₃) → [the surface without its Zn atom and 2 F] + ZnF(OCH₃) + SiF(CH₃)₃", "eV": {"r²SCAN+rVV10": 2.38, "HSE06-D3(BJ)": 2.01, "rev-vdW-DF2": 1.61, "RPBE": 0.49, "ωB97M-V": 2.28}, "agreement": "The 4 methods with dispersion agree on the sign, and span 0.77 eV, or 32% of r²SCAN+rVV10's value. RPBE, without dispersion, has the same sign as r²SCAN+rVV10."}], "states": {"about": "All of these are r²SCAN+rVV10's, unless a key names another method. An atom's number is its place in the cell, and a bonded neighbour is any atom within about 1.3 times the sum of the covalent radii. A slab's gap and edges are those of the whole thin slab at its k-points, surface states and underside included, so they aren't the material's own. Where a molecule has no bound empty level, its LUMO is a state of its box. The dipole is the whole cell's, and is positive where its positive end is on top. Numbers differ from state to state. Positions are those of the reacting atom, its ligands and their bonded neighbours, or of the atoms around a vacancy, with the vacuum along +z.", "each": [{"state": "the starting surface", "formula": "Zn₄₉F₉₈", "bonded_neighbours_Å": {"Zn145": "F146 1.90, F147 1.90, F131 2.05, F130 2.05, F100 2.15"}, "bonds_that_tie_it_to_the_surface_Å": {"Zn145": [1.9, 1.9, 2.05, 2.05, 2.15]}, "bader_charges_e": {"Zn145": 1.5}, "gap_eV": {"r²SCAN+rVV10": 3.8, "HSE06-D3(BJ)": 5.57}, "band_edges_from_the_vacuum_eV": {"r²SCAN+rVV10": {"highest_filled": -8.2, "lowest_empty": -4.39}, "HSE06-D3(BJ)": {"highest_filled": -9.48, "lowest_empty": -3.92}}, "dipole_e_Å": 0.12, "positions_Å": "F100 11.35 7.80 13.61; F130 13.14 6.45 15.10; F131 13.14 9.15 15.11; Zn145 11.72 7.80 15.73; F146 10.47 6.38 15.80; F147 10.47 9.23 15.80"}, {"state": "the surface with 1 OCH₃ on its Zn atom and 1 F fewer", "formula": "Zn₄₉CH₃OF₉₇", "other_starts_relaxed_by_dft_lie_higher_by_eV": [0.0, 0.0, 0.09], "bonded_neighbours_Å": {"Zn145": "O147 1.90, F146 1.93, F130 2.02, F131 2.12, F100 2.16"}, "bonds_that_tie_it_to_the_surface_Å": {"Zn145": [1.93, 2.02, 2.12, 2.16]}, "ligands'_bonds_to_metal_atoms_Å": ["OCH₃: O147–Zn44 1.96, O147–Zn145 1.90"], "rise_from_its_starting_place_Å": 0.01, "bader_charges_e": {"Zn145": 1.44, "O147": -1.18, "sum over the ligands": -0.6}, "gap_eV": {"r²SCAN+rVV10": 2.9, "HSE06-D3(BJ)": 4.26}, "band_edges_from_the_vacuum_eV": {"r²SCAN+rVV10": {"highest_filled": -7.06, "lowest_empty": -4.16}, "HSE06-D3(BJ)": {"highest_filled": -7.94, "lowest_empty": -3.68}}, "dipole_e_Å": 0.33, "positions_Å": "Zn44 9.96 9.41 13.99; F100 11.35 7.78 13.60; F130 13.12 6.47 15.13; F131 13.13 9.17 15.06; Zn145 11.69 7.77 15.74; F146 10.44 6.29 15.78; O147 10.45 9.20 15.87; C148 9.36 9.11 16.81; H149 8.66 9.93 16.63; H150 8.82 8.16 16.70; H151 9.75 9.19 17.82"}, {"state": "CH₃OH", "formula": "CH₄O", "bonded_neighbours_Å": {"H1": "O2 0.96"}, "bader_charges_e": {"H1": 0.56, "O2": -1.11}}, {"state": "HF", "formula": "HF", "bonded_neighbours_Å": {"H1": "F2 0.92"}, "bader_charges_e": {"H1": 0.72, "F2": -0.72}}, {"state": "the surface without its Zn atom and 2 F", "formula": "Zn₄₈F₉₆", "bonded_neighbours_Å": {"F100": "Zn43 2.00, Zn44 2.00, Zn24 2.08", "F130": "Zn24 1.93, Zn22 1.93", "F131": "Zn24 1.93, Zn26 1.93", "Zn43": "F87 1.96, F100 2.00, F97 2.00, F120 2.00, F123 2.00", "Zn44": "F91 1.96, F103 2.00, F100 2.00, F123 2.00, F126 2.00"}, "gap_eV": {"r²SCAN+rVV10": 3.8, "HSE06-D3(BJ)": 5.56}, "dipole_e_Å": -0.01, "positions_Å": "Zn43 9.97 6.24 13.81; Zn44 9.97 9.36 13.81; F100 11.21 7.80 13.89; F130 13.21 6.24 15.13; F131 13.22 9.36 15.13"}, {"state": "ZnF(OCH₃)", "formula": "ZnCH₃OF", "bonded_neighbours_Å": {"Zn1": "F2 1.72, O3 1.74"}, "bader_charges_e": {"Zn1": 1.27, "F2": -0.7, "O3": -1.13}, "homo_lumo_gap_eV": {"r²SCAN+rVV10": 4.67, "HSE06-D3(BJ)": 5.75}, "positions_Å": "Zn1 7.76 7.71 8.02; F2 8.02 8.15 6.38; O3 7.43 7.14 9.63; C4 7.73 7.89 10.79; H5 7.44 7.30 11.66; H6 7.18 8.84 10.83; H7 8.80 8.11 10.88"}, {"state": "ZnF₂", "formula": "ZnF₂", "bonded_neighbours_Å": {"Zn1": "F3 1.71, F2 1.71"}, "bader_charges_e": {"Zn1": 1.36, "F3": -0.68}}, {"state": "Si(CH₃)₃(OCH₃)", "formula": "SiC₄H₁₂O", "bonded_neighbours_Å": {"Si1": "O14 1.65, C6 1.86, C10 1.87, C2 1.87"}, "bader_charges_e": {"Si1": 3.05, "C10": -0.73, "O14": -1.42}}, {"state": "SiF(CH₃)₃", "formula": "SiC₃H₉F", "bonded_neighbours_Å": {"Si1": "F2 1.61, C11 1.86, C3 1.86, C7 1.86"}, "bader_charges_e": {"Si1": 3.06, "F2": -0.88, "C11": -0.75}}]}, "run_times": ["r²SCAN+rVV10 relaxation in our DFT code, with the learned potential PET-MAD choosing the steps, 7 runs (144 to 151 atoms): 62 to 196 s each on 16 vCPUs (AMD EPYC, Intel Xeon).", "r²SCAN+rVV10 single point in our DFT code, with a search for lower electronic states, 7 runs (144 to 151 atoms): 62 to 480 s each on 16 vCPUs (AMD EPYC, Intel Xeon).", "search for low forms with the learned potential PET-MAD and D3(BJ), 6 runs (144 to 151 atoms): 1,535 to 5,389 s each on 16 vCPUs (AMD EPYC, Intel Xeon).", "rev-vdW-DF2 single point in our DFT code, with a search for lower electronic states, 4 runs (144 to 151 atoms): 82 to 234 s each on 16 vCPUs (Intel Xeon).", "RPBE single point in our DFT code, with a search for lower electronic states, 4 runs (144 to 151 atoms): 43 to 152 s each on 16 vCPUs (AMD EPYC, Intel Xeon).", "HSE06-D3(BJ) single point in our DFT code, with a search for lower electronic states, 3 runs (144 to 147 atoms): 328 to 779 s each on 16 vCPUs (AMD EPYC, Intel Xeon).", "ωB97M-V single point in our DFT code, with a search for lower electronic states, 3 runs (144 to 147 atoms): 1,286 to 1,938 s each on 16 vCPUs (AMD EPYC, Intel Xeon).", "HSE06-D3(BJ) single point in our DFT code, with a search for lower electronic states (151 atoms): 21 s on one H100.", "ωB97M-V single point in our DFT code, with a search for lower electronic states (151 atoms): 46 s on one H100.", "search for a molecule's low forms with the learned potential OrbMol-v2, 6 runs (2 to 18 atoms): 9 to 34 s each on 8 vCPUs (AMD EPYC, Intel Xeon).", "r²SCAN+rVV10 relaxation of a molecule in our DFT code, with the learned potential OrbMol-v2 choosing the steps, 6 runs (2 to 18 atoms): 12 to 25 s each on 16 vCPUs (AMD EPYC).", "r²SCAN+rVV10 single point of a molecule in our DFT code, with a search for lower electronic states, 6 runs (2 to 18 atoms): 30 to 57 s each on 8 vCPUs (AMD EPYC).", "rev-vdW-DF2 single point of a molecule in our DFT code, with a search for lower electronic states, 6 runs (2 to 18 atoms): 16 to 36 s each on 8 vCPUs (AMD EPYC).", "RPBE single point of a molecule in our DFT code, with a search for lower electronic states, 6 runs (2 to 18 atoms): 9 to 18 s each on 8 vCPUs (AMD EPYC).", "HSE06-D3(BJ) single point of a molecule in our DFT code, with a search for lower electronic states, 4 runs (2 to 14 atoms): 19 to 38 s each on 8 vCPUs (AMD EPYC).", "ωB97M-V single point of a molecule in our DFT code, with a search for lower electronic states, 3 runs (2 to 6 atoms): 60 to 80 s each on 8 vCPUs (AMD EPYC).", "HSE06-D3(BJ) single point of a molecule in our DFT code, with a search for lower electronic states, 2 runs (7 to 18 atoms): 9 to 10 s each on one H200.", "ωB97M-V single point of a molecule in our DFT code, with a search for lower electronic states, 3 runs (7 to 18 atoms): 14 to 20 s each on one H200.", "a run of our DFT code that needed more memory (14 atoms): 55 s on 8 vCPUs (AMD EPYC).", "r²SCAN+rVV10 single point of the bulk crystal in our DFT code, with a search for lower electronic states (6 atoms): 3 s on 16 vCPUs (AMD EPYC).", "rev-vdW-DF2 single point of the bulk crystal in our DFT code, with a search for lower electronic states (6 atoms): 4 s on 16 vCPUs (AMD EPYC).", "RPBE single point of the bulk crystal in our DFT code, with a search for lower electronic states (6 atoms): 3 s on 16 vCPUs (AMD EPYC).", "HSE06-D3(BJ) single point of the bulk crystal in our DFT code, with a search for lower electronic states (6 atoms): 47 s on 16 vCPUs (AMD EPYC).", "ωB97M-V single point of the bulk crystal in our DFT code, with a search for lower electronic states (6 atoms): 15 s on one H200."]}